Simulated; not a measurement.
{"formula": "La5In", "space_group": "P-62m", "property": "relaxed structure and formation energy", "method": {"name": "r²SCAN", "program": "dft", "known_error": "On alloys and other crystals with few anions or none in our tests, it missed measured formation enthalpies by 0.05 eV per atom and volumes by 1.5% on average. Its competing phases and elements may have used any of our builds. Put on one zero, their energies agreed within 0.13 meV per atom in nine of ten, but about one magnetic run in fifty ended in another state."}, "notes": ["A learned potential took the relaxation's first steps, and DFT finished it. No distortion of lower symmetry was looked for, except any that an order of spins or orbitals brings, so the crystal may be unstable against one.", "The hull is built from a list of measured and predicted phases of these elements, in the same method. Most of those were relaxed by a learned potential and then loosely by DFT, which in a few left the potential's cell as it was.", "The states at the Fermi level are averaged over about 0.1 eV.", "A label such as La1 counts that element's sites, in the structure's order.", "The formation energy is relative to double hcp La and tetragonal In."], "caution": "Some of these results are doubtful; see the notes after them.", "structure": {"cell": {"a": 6.33, "c": 5.872}, "sites": [["La", "2c", "1/3", "2/3", 0], ["La", "3g", 0.3029, 0, 0.5], ["In", "1a", 0, 0, 0]], "relaxed_in": "r²SCAN", "before_relaxation": {"source": "a calculated one from the Alexandria database", "space_group": "P-62m", "cell": {"a": 6.287, "c": 5.909}, "sites": [["La", "2c", "1/3", "2/3", 0], ["La", "3g", 0.3086, 0, 0.5], ["In", "1a", 0, 0, 0]]}}, "values": {"formation_energy_eV_per_atom": -0.207, "energy_above_hull_meV_per_atom": 54, "cohesive_energy_eV_per_atom": 3.88, "band_gap_eV": 0.0, "states_at_fermi_level_per_eV_per_atom": 1.5, "unenhanced_sommerfeld_coefficient_mJ_per_K2_per_mol_of_atoms": 3.52, "density_g_per_cm3": 6.6, "volume_Å3_per_atom": 33.96, "magnetic_order": "none", "list_of_orders": [{"order": "parallel spins", "energy_meV_per_magnetic_atom": -3.8}, {"order": "no moments", "energy_meV_per_magnetic_atom": 0}], "dimensions_of_bonding": 3, "is_polar": false, "nearest_neighbours_Å": {"La–La": 3.32, "La–In": 3.51}, "neighbours": {"La1": "3 In at 3.65 Å and 9 La (3 at 3.65 and 6 at 3.68 Å) [anticuboctahedron]", "La2": "10 La (2 at 3.32, 4 at 3.68 and 4 at 3.83 Å) and 2 In at 3.51 Å [anticuboctahedron]", "In": "12 La (6 at 3.51 and 6 at 3.65 Å) [anticuboctahedron]"}, "lowest_mixture_of_other_formulas": [{"formula": "La3In", "space_group": "P6_3/mmc", "share_of_atoms": 0.667, "formation_energy_eV_per_atom": -0.392, "structure_is_by_analogy": true}, {"formula": "La", "share_of_atoms": 0.333}], "energy_above_that_mixture_meV_per_atom": 54}, "notes_on_the_results": {"notes": ["Another structure of this formula, one from Alexandria in space group Cmmm, lies 14 meV per atom below the crystal. That structure has a formation energy of −0.221 eV per atom and 34.3 Å³ per atom, and is listed with 6 atoms in its primitive cell. On its own mesh of k-points, that structure's gap is zero in r²SCAN.", "The La₃In in the mixture lies 6 meV per atom below a measured form, which is in space group Pm-3m (COD 1538828).", "This is the lowest state found from seven collinear starts. The list's distances and energies, per magnetic atom, are from rougher runs with fewer k-points, on the structure relaxed from parallel spins. With the two compared states relaxed and with the full k-points, the lowest of them loses its moments. The atoms that count as magnetic here are 2/5 of the La."]}, "run_times": {"relaxation_and_ground_state": ["The learned potential PET-MAD, first guess at the structure, which DFT may not use (6 atoms): 15 s on 4 vCPUs (AMD EPYC).", "r²SCAN single point, 16 runs: from 13 s (6 atoms, 6×6×6 k-mesh, light settings) to 2.4 min (6 atoms, 576 k-points, spin-polarised) on 4 vCPUs (Intel Xeon), summing to 17 min.", "r²SCAN single point, 4 runs (12 atoms, 108 k-points, spin-polarised, light settings): 19 to 32 s each on 16 vCPUs (Intel Xeon), summing to 97 s.", "r²SCAN relaxation (6 atoms, 252 k-points, 7 steps): 51 s on 4 vCPUs (Intel Xeon).", "r²SCAN single point with band energies (6 atoms, 7×7×7 k-mesh, bands at 120 k-points): 44 s on 4 vCPUs (Intel Xeon).", "Together these used 1.7 vCPU-hours."]}}